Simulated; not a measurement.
{"series": "Ag adatoms at steps of Rh", "what_changes": "the step", "about": "These values are gathered from the members' own records, and the series may have further members that aren't given here. A pair of members is compared in the methods that have both. The methods disagree on it if two put it in opposite orders, each by more than any stated margin, and it's otherwise too close to tell if one is within that margin. Signs are counted likewise. A percentage is null where the mean size is within the margin. Agreement between methods doesn't show that they're right.", "quantities": [{"quantity": "barrier for hopping along the step's foot, in eV", "methods_and_checks": ["Plane-wave PAW in the DFT code. Sites and paths were searched on a learned potential that was corrected to each member's first method, and were converged in every semilocal one, while any hybrid's values are single points. The steps lie only four to six rows apart, and wider terraces weren't tried. That, the slab's thinness and its k-mesh can each move a small value by a large part of itself. A barrier for hopping is the highest saddle on the lowest route that was found from the adatom's lowest site to a copy of it, less that site's energy. Against 5 measured barriers along steps, r²SCAN+rVV10's median error is 35% (0.27 eV), and against 10 measured Ehrlich–Schwoebel barriers it is 0.15 eV (120% of their mean size), with 0.68 eV the worst. PBEsol's are 39% and 136%, and RPBE's 30% and 98%. Always guessing the median measured value would err by 18% and 0.05 eV (44%), so both miss our marks. It was noticed afterwards that one measured descent probably counts from a trap at the step's brink. Counted so, r²SCAN+rVV10's median error falls to 0.10 eV (85%), which still misses. Real steps have kinks, at which descent can be easier."], "members": [{"member": "a B step (with a triangular microfacet) of Rh(111)", "note": "Its own record lists a doubt.", "PBEsol": 0.46, "r²SCAN+rVV10": 0.42, "RPBE": 0.337}, {"member": "a close-packed step of Rh(100)", "note": "Its own record lists a doubt.", "PBEsol": 0.332, "r²SCAN+rVV10": 0.313, "RPBE": 0.232}, {"member": "an A step (with a square microfacet) of Rh(111)", "note": "Its own record lists a doubt.", "PBEsol": 0.326, "r²SCAN+rVV10": 0.294, "RPBE": 0.236}], "agreement": {"margin": 0.02, "all methods": {"on_each_member's_sign": {"agree": 3, "disagree": 0}, "on_each_pair's_order": {"agree": 2, "disagree": 0, "too_close_to_tell": 1}}, "r²SCAN+rVV10 against PBEsol": {"on_each_member's_sign": {"agree": 3, "disagree": 0}, "on_each_pair's_order": {"agree": 2, "disagree": 0, "too_close_to_tell": 1}, "mean_difference": -0.0303, "mean_absolute_difference_as_percent_of_the_mean_size": 8.1, "mean_absolute_difference_in_changes_between_members_as_percent_of_their_mean_size": 15.7}, "RPBE against PBEsol": {"on_each_member's_sign": {"agree": 3, "disagree": 0}, "on_each_pair's_order": {"agree": 2, "disagree": 0, "too_close_to_tell": 1}, "mean_difference": -0.104, "mean_absolute_difference_as_percent_of_the_mean_size": 28.0, "mean_absolute_difference_in_changes_between_members_as_percent_of_their_mean_size": 24.6}}}, {"quantity": "Ehrlich–Schwoebel barrier, by a hop, in eV", "methods_and_checks": ["Plane-wave PAW in the DFT code. Sites and paths were searched on a learned potential that was corrected to each member's first method, and were converged in every semilocal one, while any hybrid's values are single points. The steps lie only four to six rows apart, and wider terraces weren't tried. That, the slab's thinness and its k-mesh can each move a small value by a large part of itself. An Ehrlich–Schwoebel barrier is the descent's saddle less that of the terrace's hop. Against 5 measured barriers along steps, r²SCAN+rVV10's median error is 35% (0.27 eV), and against 10 measured Ehrlich–Schwoebel barriers it is 0.15 eV (120% of their mean size), with 0.68 eV the worst. PBEsol's are 39% and 136%, and RPBE's 30% and 98%. Always guessing the median measured value would err by 18% and 0.05 eV (44%), so both miss our marks. It was noticed afterwards that one measured descent probably counts from a trap at the step's brink. Counted so, r²SCAN+rVV10's median error falls to 0.10 eV (85%), which still misses. Real steps have kinks, at which descent can be easier."], "members": [{"member": "a B step (with a triangular microfacet) of Rh(111)", "note": "Its own record lists a doubt.", "PBEsol": 0.425, "r²SCAN+rVV10": 0.474, "RPBE": 0.309}, {"member": "a close-packed step of Rh(100)", "note": "Its own record lists a doubt.", "PBEsol": 0.271, "r²SCAN+rVV10": 0.346, "RPBE": 0.195}, {"member": "an A step (with a square microfacet) of Rh(111)", "note": "Its own record lists a doubt.", "PBEsol": 0.312, "r²SCAN+rVV10": 0.364, "RPBE": 0.213}], "agreement": {"margin": 0.02, "all methods": {"on_each_member's_sign": {"agree": 3, "disagree": 0}, "on_each_pair's_order": {"agree": 2, "disagree": 0, "too_close_to_tell": 1}}, "r²SCAN+rVV10 against PBEsol": {"on_each_member's_sign": {"agree": 3, "disagree": 0}, "on_each_pair's_order": {"agree": 2, "disagree": 0, "too_close_to_tell": 1}, "mean_difference": 0.0587, "mean_absolute_difference_as_percent_of_the_mean_size": 17.5, "mean_absolute_difference_in_changes_between_members_as_percent_of_their_mean_size": 16.9}, "RPBE against PBEsol": {"on_each_member's_sign": {"agree": 3, "disagree": 0}, "on_each_pair's_order": {"agree": 2, "disagree": 0, "too_close_to_tell": 1}, "mean_difference": -0.097, "mean_absolute_difference_as_percent_of_the_mean_size": 28.9, "mean_absolute_difference_in_changes_between_members_as_percent_of_their_mean_size": 26.0}}}, {"quantity": "energy at the step's foot, from the terrace, in eV", "methods_and_checks": ["Plane-wave PAW in the DFT code. Sites and paths were searched on a learned potential that was corrected to each member's first method, and were converged in every semilocal one, while any hybrid's values are single points. The steps lie only four to six rows apart, and wider terraces weren't tried. That, the slab's thinness and its k-mesh can each move a small value by a large part of itself. It is negative where the step's foot binds the adatom more strongly than the terrace does. It wasn't checked against measurements."], "members": [{"member": "a B step (with a triangular microfacet) of Rh(111)", "note": "Its own record lists a doubt.", "PBEsol": -0.584, "r²SCAN+rVV10": -0.579, "RPBE": -0.371}, {"member": "a close-packed step of Rh(100)", "note": "Its own record lists a doubt.", "PBEsol": -0.309, "r²SCAN+rVV10": -0.299, "RPBE": -0.189}, {"member": "an A step (with a square microfacet) of Rh(111)", "note": "Its own record lists a doubt.", "PBEsol": -0.695, "r²SCAN+rVV10": -0.696, "RPBE": -0.483}], "agreement": {"margin": 0.02, "all methods": {"on_each_member's_sign": {"agree": 3, "disagree": 0}, "on_each_pair's_order": {"agree": 3, "disagree": 0}}, "r²SCAN+rVV10 against PBEsol": {"on_each_member's_sign": {"agree": 3, "disagree": 0}, "on_each_pair's_order": {"agree": 3, "disagree": 0}, "mean_difference": 0.00467, "mean_absolute_difference_as_percent_of_the_mean_size": 1.0, "mean_absolute_difference_in_changes_between_members_as_percent_of_their_mean_size": 2.8}, "RPBE against PBEsol": {"on_each_member's_sign": {"agree": 3, "disagree": 0}, "on_each_pair's_order": {"agree": 3, "disagree": 0}, "mean_difference": 0.182, "mean_absolute_difference_as_percent_of_the_mean_size": 34.3, "mean_absolute_difference_in_changes_between_members_as_percent_of_their_mean_size": 24.1}}}, {"quantity": "adsorption energy at the step's foot, in eV", "methods_and_checks": ["Plane-wave PAW in the DFT code. Sites and paths were searched on a learned potential that was corrected to each member's first method, and were converged in every semilocal one, while any hybrid's values are single points. The steps lie only four to six rows apart, and wider terraces weren't tried. That, the slab's thinness and its k-mesh can each move a small value by a large part of itself. An adsorption energy is from the clean slab and the free atom, and is negative where the atom binds. Against 26 measured adsorption energies of metal atoms, nearly all on metals, r²SCAN+rVV10's median error is 26% (0.53 eV; always guessing the measured median gives 15%), and it binds too strongly in 21. That misses our mark of 10%."], "members": [{"member": "a B step (with a triangular microfacet) of Rh(111)", "note": "Its own record lists a doubt.", "PBEsol": -3.34, "r²SCAN+rVV10": -3.409, "RPBE": -2.316}, {"member": "a close-packed step of Rh(100)", "note": "Its own record lists a doubt.", "PBEsol": -3.45, "r²SCAN+rVV10": -3.523, "RPBE": -2.43}, {"member": "an A step (with a square microfacet) of Rh(111)", "note": "Its own record lists a doubt.", "PBEsol": -3.459, "r²SCAN+rVV10": -3.544, "RPBE": -2.435}], "agreement": {"margin": 0.02, "all methods": {"on_each_member's_sign": {"agree": 3, "disagree": 0}, "on_each_pair's_order": {"agree": 2, "disagree": 0, "too_close_to_tell": 1}}, "r²SCAN+rVV10 against PBEsol": {"on_each_member's_sign": {"agree": 3, "disagree": 0}, "on_each_pair's_order": {"agree": 2, "disagree": 0, "too_close_to_tell": 1}, "mean_difference": -0.0757, "mean_absolute_difference_as_percent_of_the_mean_size": 2.2, "mean_absolute_difference_in_changes_between_members_as_percent_of_their_mean_size": 13.4}, "RPBE against PBEsol": {"on_each_member's_sign": {"agree": 3, "disagree": 0}, "on_each_pair's_order": {"agree": 2, "disagree": 0, "too_close_to_tell": 1}, "mean_difference": 1.02, "mean_absolute_difference_as_percent_of_the_mean_size": 29.9, "mean_absolute_difference_in_changes_between_members_as_percent_of_their_mean_size": 3.4}}}]}